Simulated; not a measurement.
{"material": "Ba(110) on Hf-ended SrHfO₃(101) (orthorhombic perovskite structure)", "family": "metal films on oxides and halides", "design": {"metal": "Ba(110)", "substrate": "SrHfO3(101):Hf"}, "interface": "Ba(110) on Hf-ended SrHfO₃(101) (orthorhombic perovskite structure)", "metal_structure": "bcc", "model": "A clean film on a clean face, at 0 K. It is strained to a common cell with at least six of its atoms to a layer, and never to a smaller one or a multiple of that, even where the two lattices match, so it usually meets the face at many different sites. The work of adhesion is the work to part them, or twice the metal's surface energy if that is less. The contact angle follows from it by the Young–Dupré equation.", "method": "r²SCAN+rVV10 with PAW at 450 eV, in the DFT code. The learned potential PET-MAD searched for the face's reconstruction and the film's placing, and DFT relaxed the lowest that it found, with the ceramic's lower half held and the film's outer layers rigid. There is no dipole correction. Each material's crystal and surface energy, and an insulator's band edges, were calculated once beforehand, and aren't among this design's timed runs.", "check_against_measurements": {"summary": "The work of adhesion was compared with published wetting, mostly read at second hand (Harding 1970, Ogino 1973, Li 1992, Gladkikh 2015, and others). Nearly all is of liquid drops, whose works were divided by 0.78, the median ratio of the liquids' measured tensions to the calculated surface energies. On 46 pairs, changes were 0.73 J/m² off, against 0.84 for predicting none, but changes of substrate alone were no better than predicting none, and Fe, Co and Ni on silica came out about 1 J/m² too low. So the least change is supported only for a change of metal. A single contact angle, fitted to all pairs, does better, at 0.60. Pairs that reacted in the laboratory were left out, though some are allowed here, such as Ti on MgO. The angle was not scored, and the height and the barrier are unchecked. Three pairs that were found later, on Y₂O₃ and BaTiO₃, were missed by 0.4 to 0.6 J/m², and leave those figures nearly as they are. Only 16 of the listed crystals were compared, so the rest are unchecked, as are films of Sb, Bi and compounds.", "properties": {"work of adhesion": {"bar": "missed, with an error in a change of 0.73 J/m² where at most 0.45 was allowed, and 73% of signs right where 80% were needed", "least_change_taken_as_resolved": "0.8 J/m²"}}, "failed": {"a work of adhesion's change between two substrates": "an error in a change of 0.68 J/m², against a bar of 0.45 and 0.60 for predicting no change"}}, "known_limit": "The work to part is the strained film's, while the metal's surface energy is the unstrained one. The contact angle, the cap on the work of adhesion and any interface energy therefore mix the two, and may be biased where the strain changes the film's area by over 5%, as it does in this cell. The size of that bias wasn't calculated.", "warnings": ["This face's ending names its highest atoms, or an ionic crystal's highest cation, which needn't make up its whole outer plane.", "To fit the cell, the film is strained by over 7% in one direction, far more than a thick film would hold. The work to part is that strained film's, while the metal's surface energy, which sets the contact angle and caps the work of adhesion, is the unstrained one.", "A barrier below about 1 eV may be no barrier at all, since r²SCAN's Fermi level stops near its own conduction edge, which lies up to 0.8 eV below HSE06's."], "caution": "Some of these results are doubtful; see the notes after them.", "work_of_adhesion_J_per_m2": 0.8, "work_to_part_J_per_m2": 1.56, "work_to_part_before_sides_relax_J_per_m2": 1.82, "work_to_part_by_PET_MAD_J_per_m2": 1.22, "given_back_as_sides_relax_J_per_m2": {"film": 0.11, "ceramic": 0.15}, "contact_angle_degrees": 0, "metal_surface_energy_J_per_m2": 0.4, "ceramic_surface_energy_mean_of_both_faces_J_per_m2": 1.5, "first_layer_above_highest_ceramic_atom_angstrom": 1.98, "first_layer_to_nearest_ceramic_atom": {"Ba–O": {"least_angstrom": 2.7, "mean_angstrom": 2.76, "film_atoms": 8, "film_atoms_near_the_least": 8, "near_means_within_angstrom": 0.35}, "Ba–Hf": {"least_angstrom": 3.58, "mean_angstrom": 3.63, "film_atoms": 8, "film_atoms_near_the_least": 8, "near_means_within_angstrom": 0.35}, "Ba–Sr": {"least_angstrom": 4.16, "mean_angstrom": 4.26, "film_atoms": 8, "film_atoms_near_the_least": 8, "near_means_within_angstrom": 0.35}}, "in_the_top_angstrom_of_a_cell_of_the_bare_face": "8 O and 4 Hf", "area_angstrom2": 132.8, "film_principal_strains": [0.0183, -0.0813], "angle_as_laid_between_film_shortest_in_plane_bond_and_face_shortest_repeat_degrees": 0.0, "k_mesh": [3, 2, 1], "electron_barrier_with_HSE06_edges_eV": 0.76, "ceramic_HSE06_gap_on_its_mesh_eV": 5.88, "barrier_range_over_the_middle_atoms_eV": 0.21, "barrier_definition": "The bulk's HSE06 conduction edge, lined up on the electrostatic potential at the slab's middle atoms, less the slab's r²SCAN+rVV10 Fermi level. The range is the span of those atoms' line-ups. That span is between single sites of a thin, relaxed slab, and isn't the mean's error. In 173 test designs the innermost atoms alone moved the mean by at most about 0.25 eV.", "bulk_HSE06_and_r2SCAN_edges_seconds_on_16_CPUs": 79, "crystals": ["SrHfO₃ is indexed in Pnma, with a = 5.781 Å, b = 8.139 Å, c = 5.754 Å, as DFT relaxed it. It started from the Materials Project's entry mp-3378, which PET-MAD relaxed first."], "structure_relaxed_by_PET_MAD": {"cell_angstrom": [[8.156, 0.0, 0.0], [0.0, 16.279, 0.0], [0.0, 0.0, 34.389]], "elements": ["O", "O", "O", "O", "O", "O", "O", "O", "Hf", "Hf", "Hf", "Hf", "Hf", "Hf", "Hf", "Hf", "O", "O", "O", "O", "O", "O", "O", "O", "Sr", "Sr", "Sr", "Sr", "O", "O", "O", "O", "O", "O", "O", "O", "Sr", "Sr", "Sr", "Sr", "O", "O", "O", "O", "O", "O", "O", "O", "Hf", "Hf", "Hf", "Hf", "Hf", "Hf", "Hf", "Hf", "O", "O", "O", "O", "O", "O", "O", "O", "Sr", "Sr", "Sr", "Sr", "O", "O", "O", "O", "O", "O", "O", "O", "Sr", "Sr", "Sr", "Sr", "O", "O", "O", "O", "O", "O", "O", "O", "Hf", "Hf", "Hf", "Hf", "Hf", "Hf", "Hf", "Hf", "O", "O", "O", "O", "O", "O", "O", "O", "Sr", "Sr", "Sr", "Sr", "O", "O", "O", "O", "O", "O", "O", "O", "Sr", "Sr", "Sr", "Sr", "Ba", "Ba", "Ba", "Ba", "Ba", "Ba", "Ba", "Ba", "Ba", "Ba", "Ba", "Ba", "Ba", "Ba", "Ba", "Ba", "Ba", "Ba", "Ba", "Ba", "Ba", "Ba", "Ba", "Ba", "Ba", "Ba", "Ba", "Ba", "Ba", "Ba", "Ba", "Ba"], "positions_angstrom": [[2.275, 6.106, 16.128], [2.222, 14.243, 16.13], [4.118, 3.808, 16.036], [4.095, 11.973, 16.062], [4.105, 0.228, 16.069], [4.107, 8.395, 16.047], [6.405, 2.037, 16.047], [6.406, 10.175, 16.033], [2.101, 8.112, 15.693], [2.099, 16.253, 15.679], [6.136, 8.15, 15.682], [6.134, 0.018, 15.672], [6.146, 4.067, 15.675], [6.123, 12.187, 15.678], [2.116, 4.103, 15.692], [2.087, 12.229, 15.682], [5.854, 6.104, 15.603], [5.881, 14.245, 15.684], [0.028, 7.884, 15.62], [0.027, 16.047, 15.564], [0.038, 4.309, 15.615], [0.018, 12.443, 15.559], [1.853, 2.036, 15.536], [1.845, 10.174, 15.523], [4.049, 2.046, 13.757], [4.043, 10.167, 13.762], [-0.038, 2.041, 13.761], [-0.05, 10.176, 13.764], [2.311, 4.355, 13.713], [2.322, 12.501, 13.712], [2.307, 7.851, 13.716], [2.327, 15.988, 13.713], [5.89, 0.282, 13.71], [5.918, 8.432, 13.711], [5.927, 3.769, 13.708], [5.883, 11.93, 13.708], [0.147, 6.107, 13.633], [0.153, 14.242, 13.621], [4.202, 6.109, 13.549], [4.213, 14.242, 13.551], [6.361, 6.105, 12.042], [6.36, 14.244, 12.041], [0.044, 3.8, 11.925], [0.04, 11.941, 11.935], [0.042, 0.268, 11.936], [0.042, 8.408, 11.928], [2.375, 2.035, 11.912], [2.376, 10.175, 11.91], [6.174, 8.126, 11.596], [6.172, 16.265, 11.594], [2.071, 8.141, 11.598], [2.074, 16.28, 11.596], [2.073, 4.07, 11.597], [2.074, 12.208, 11.598], [6.175, 4.083, 11.596], [6.171, 12.223, 11.595], [1.755, 6.105, 11.462], [1.751, 14.245, 11.461], [4.12, 7.857, 11.456], [4.12, 15.994, 11.445], [4.122, 4.351, 11.455], [4.119, 12.495, 11.443], [5.946, 2.034, 11.353], [5.946, 10.175, 11.355], [8.139, 2.034, 9.743], [8.139, 10.174, 9.743], [4.013, 2.034, 9.701], [4.013, 10.174, 9.701], [6.409, 4.384, 9.592], [6.409, 12.524, 9.592], [6.409, 7.823, 9.592], [6.409, 15.962, 9.592], [1.866, 0.301, 9.585], [1.866, 8.44, 9.585], [1.866, 3.768, 9.586], [1.866, 11.907, 9.586], [4.247, 6.104, 9.549], [4.247, 14.244, 9.549], [0.141, 6.104, 9.475], [0.141, 14.243, 9.475], [2.399, 6.104, 7.832], [2.399, 14.243, 7.832], [4.136, 3.692, 7.738], [4.136, 11.832, 7.738], [4.136, 0.376, 7.739], [4.136, 8.515, 7.739], [6.572, 2.034, 7.79], [6.572, 10.174, 7.79], [2.1, 8.16, 7.498], [2.1, 0.021, 7.498], [2.1, 4.048, 7.498], [2.1, 12.187, 7.498], [6.171, 8.126, 7.513], [6.171, 16.265, 7.513], [6.171, 4.082, 7.513], [6.171, 12.221, 7.513], [5.749, 6.104, 7.35], [5.749, 14.243, 7.35], [0.062, 7.766, 7.348], [0.062, 15.906, 7.348], [0.062, 4.441, 7.348], [0.062, 12.58, 7.348], [1.788, 2.034, 7.154], [1.788, 10.174, 7.154], [4.154, 2.034, 5.717], [4.154, 10.173, 5.717], [7.92, 2.034, 5.688], [7.92, 10.174, 5.688], [2.281, 4.416, 5.5], [2.281, 12.555, 5.5], [2.281, 7.792, 5.5], [2.281, 15.931, 5.5], [6.045, 0.331, 5.519], [6.045, 8.47, 5.519], [6.045, 3.737, 5.519], [6.045, 11.876, 5.519], [0.37, 6.104, 5.574], [0.37, 14.243, 5.574], [4.061, 6.103, 5.59], [4.061, 14.243, 5.59], [8.281, 18.345, 17.994], [12.419, 18.327, 18.067], [12.382, 22.388, 18.003], [12.336, 26.458, 18.096], [12.286, 30.515, 17.978], [8.306, 22.386, 17.995], [16.37, 26.457, 18.05], [16.332, 30.512, 17.902], [8.238, 16.273, 21.934], [12.317, 16.278, 21.994], [10.717, 20.286, 21.752], [10.285, 24.399, 21.842], [9.838, 28.544, 21.735], [14.81, 20.306, 21.758], [14.372, 24.423, 21.842], [13.926, 28.555, 21.746], [9.764, 18.313, 25.347], [13.842, 18.313, 25.347], [12.823, 22.383, 25.347], [11.803, 26.453, 25.347], [10.784, 30.522, 25.347], [8.744, 22.383, 25.347], [15.881, 26.453, 25.347], [14.862, 30.522, 25.347], [8.235, 16.279, 28.889], [12.313, 16.279, 28.889], [11.293, 20.348, 28.889], [10.274, 24.418, 28.889], [9.254, 28.488, 28.889], [15.372, 20.348, 28.889], [14.352, 24.418, 28.889], [13.332, 28.488, 28.889]]}, "structure_relaxed_by_DFT": {"cell_angstrom": [[8.156, 0.0, 0.0], [0.0, 16.279, 0.0], [0.0, 0.0, 34.389]], "elements": ["O", "O", "O", "O", "O", "O", "O", "O", "Hf", "Hf", "Hf", "Hf", "Hf", "Hf", "Hf", "Hf", "O", "O", "O", "O", "O", "O", "O", "O", "Sr", "Sr", "Sr", "Sr", "O", "O", "O", "O", "O", "O", "O", "O", "Sr", "Sr", "Sr", "Sr", "O", "O", "O", "O", "O", "O", "O", "O", "Hf", "Hf", "Hf", "Hf", "Hf", "Hf", "Hf", "Hf", "O", "O", "O", "O", "O", "O", "O", "O", "Sr", "Sr", "Sr", "Sr", "O", "O", "O", "O", "O", "O", "O", "O", "Sr", "Sr", "Sr", "Sr", "O", "O", "O", "O", "O", "O", "O", "O", "Hf", "Hf", "Hf", "Hf", "Hf", "Hf", "Hf", "Hf", "O", "O", "O", "O", "O", "O", "O", "O", "Sr", "Sr", "Sr", "Sr", "O", "O", "O", "O", "O", "O", "O", "O", "Sr", "Sr", "Sr", "Sr", "Ba", "Ba", "Ba", "Ba", "Ba", "Ba", "Ba", "Ba", "Ba", "Ba", "Ba", "Ba", "Ba", "Ba", "Ba", "Ba", "Ba", "Ba", "Ba", "Ba", "Ba", "Ba", "Ba", "Ba", "Ba", "Ba", "Ba", "Ba", "Ba", "Ba", "Ba", "Ba"], "positions_angstrom": [[2.274, 6.107, 15.974], [2.26, 14.243, 15.964], [4.134, 3.812, 15.908], [4.115, 11.957, 15.924], [4.126, 0.248, 15.944], [4.123, 8.395, 15.911], [6.434, 2.034, 15.922], [6.433, 10.172, 15.927], [2.112, 8.13, 15.684], [2.118, 16.263, 15.676], [6.154, 8.144, 15.683], [6.152, 0.011, 15.671], [6.163, 4.068, 15.68], [6.142, 12.192, 15.677], [2.127, 4.09, 15.685], [2.104, 12.213, 15.68], [5.928, 6.103, 15.545], [5.931, 14.242, 15.541], [0.048, 7.925, 15.556], [0.048, 16.073, 15.546], [0.057, 4.275, 15.567], [0.039, 12.417, 15.553], [1.884, 2.035, 15.475], [1.882, 10.173, 15.439], [4.08, 2.044, 13.773], [4.073, 10.166, 13.776], [-0.044, 2.04, 13.774], [-0.059, 10.17, 13.772], [2.31, 4.366, 13.673], [2.307, 12.516, 13.673], [2.307, 7.832, 13.673], [2.322, 15.987, 13.676], [5.91, 0.286, 13.678], [5.926, 8.43, 13.678], [5.938, 3.774, 13.678], [5.911, 11.917, 13.675], [0.184, 6.104, 13.657], [0.18, 14.24, 13.651], [4.21, 6.108, 13.567], [4.211, 14.238, 13.562], [6.418, 6.104, 12.018], [6.415, 14.243, 12.016], [0.056, 3.753, 11.889], [0.052, 11.895, 11.896], [0.054, 0.313, 11.899], [0.054, 8.454, 11.891], [2.441, 2.035, 11.873], [2.44, 10.174, 11.874], [6.182, 8.126, 11.61], [6.181, 16.266, 11.607], [2.084, 8.14, 11.609], [2.086, 16.28, 11.606], [2.086, 4.069, 11.607], [2.084, 12.206, 11.609], [6.184, 4.082, 11.61], [6.18, 12.219, 11.608], [1.741, 6.104, 11.418], [1.74, 14.245, 11.423], [4.132, 7.827, 11.422], [4.132, 15.967, 11.415], [4.134, 4.381, 11.424], [4.13, 12.521, 11.416], [5.931, 2.033, 11.322], [5.932, 10.173, 11.319], [8.139, 2.034, 9.743], [8.139, 10.174, 9.743], [4.013, 2.034, 9.701], [4.013, 10.174, 9.701], [6.409, 4.384, 9.592], [6.409, 12.524, 9.592], [6.409, 7.823, 9.592], [6.409, 15.962, 9.592], [1.866, 0.301, 9.585], [1.866, 8.44, 9.585], [1.866, 3.768, 9.586], [1.866, 11.907, 9.586], [4.247, 6.104, 9.549], [4.247, 14.244, 9.549], [0.141, 6.104, 9.475], [0.141, 14.243, 9.475], [2.399, 6.104, 7.832], [2.399, 14.243, 7.832], [4.136, 3.692, 7.738], [4.136, 11.832, 7.738], [4.136, 0.376, 7.739], [4.136, 8.515, 7.739], [6.572, 2.034, 7.79], [6.572, 10.174, 7.79], [2.1, 8.16, 7.498], [2.1, 0.021, 7.498], [2.1, 4.048, 7.498], [2.1, 12.187, 7.498], [6.171, 8.126, 7.513], [6.171, 16.265, 7.513], [6.171, 4.082, 7.513], [6.171, 12.221, 7.513], [5.749, 6.104, 7.35], [5.749, 14.243, 7.35], [0.062, 7.766, 7.348], [0.062, 15.906, 7.348], [0.062, 4.441, 7.348], [0.062, 12.58, 7.348], [1.788, 2.034, 7.154], [1.788, 10.174, 7.154], [4.154, 2.034, 5.717], [4.154, 10.173, 5.717], [7.92, 2.034, 5.688], [7.92, 10.174, 5.688], [2.281, 4.416, 5.5], [2.281, 12.555, 5.5], [2.281, 7.792, 5.5], [2.281, 15.931, 5.5], [6.045, 0.331, 5.519], [6.045, 8.47, 5.519], [6.045, 3.737, 5.519], [6.045, 11.876, 5.519], [0.37, 6.104, 5.574], [0.37, 14.243, 5.574], [4.061, 6.103, 5.59], [4.061, 14.243, 5.59], [8.252, 18.357, 17.927], [12.406, 18.342, 18.019], [12.308, 22.392, 17.948], [12.357, 26.441, 18.029], [12.276, 30.5, 17.926], [8.294, 22.387, 17.908], [16.327, 26.447, 18.0], [16.383, 30.498, 17.843], [8.219, 16.28, 21.726], [12.298, 16.277, 21.843], [10.792, 20.342, 21.704], [10.253, 24.43, 21.696], [9.753, 28.526, 21.662], [14.882, 20.335, 21.68], [14.34, 24.4, 21.7], [13.841, 28.512, 21.714], [9.762, 18.315, 25.309], [13.84, 18.315, 25.309], [12.82, 22.385, 25.309], [11.801, 26.454, 25.309], [10.781, 30.524, 25.309], [8.742, 22.385, 25.309], [15.879, 26.454, 25.309], [14.86, 30.524, 25.309], [8.232, 16.28, 28.851], [12.311, 16.28, 28.851], [11.291, 20.35, 28.851], [10.272, 24.42, 28.851], [9.252, 28.489, 28.851], [15.369, 20.35, 28.851], [14.35, 24.42, 28.851], [13.33, 28.489, 28.851]]}, "work_of_adhesion_is_capped": "The calculated work to part is larger than the metal's own work of cohesion, so the work of adhesion is the latter. The work to part is the interface's, and a margin of under about 0.1 J/m² doesn't settle which would break first.", "notes_on_the_results": {"warnings": ["The first layer's atoms have moved sideways against one another by 1.1 Å in rms, so that layer has turned or rearranged under the rest of the film, and the results are for that structure. In PET-MAD this placing takes 1.22 J/m² to part, against a median of 1.22 for all 16."]}, "run_times": ["search of a film's placings with PET-MAD (152 atoms): 256 s on 16 vCPUs (AMD EPYC).", "r²SCAN+rVV10 relaxation of a slab, 5 runs (32 to 152 atoms): 21 to 1,606 s each on 16 vCPUs (AMD EPYC, Intel Xeon).", "r²SCAN+rVV10 levels of a slab (152 atoms): 372 s on 16 vCPUs (Intel Xeon)."]}